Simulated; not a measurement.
{"formula": "InGa3As4", "space_group": "P-43m", "property": "point defect", "of": {"defect": "Sn on In's site"}, "method": {"name": "HSE06 supercell at one k-point, with the atoms held where r²SCAN+rVV10 left them after a search in PBEsol, and corrected for its size", "program": "VASP 6.6.1, with our DFT code for the band gap and the permittivities, and pydefect 0.10.1 for the correction", "known_error": "Twenty donors' levels were 0.13 eV from measured ones on average, but the eight deeper than 0.1 eV were 0.3 off and the worst 1.2."}, "notes": ["Charges from +1 to −1 were calculated, in a supercell of 48 atoms whose images lie 10.0 Å apart. There, at one mean-value k-point, away from Γ, VASP relaxed nine defect structures with PBEsol, and then, with r²SCAN+rVV10, the best at each charge that the defect held. A relaxation stops, often at its first step in the second functional, once it is predicted to gain under 4 meV more in the first or 8 meV in the second, and that gain is counted. One that runs out of steps may have up to 50 meV left. The size correction (after Kumagai and Oba) uses a static permittivity of 14.3.", "A DX centre isn't ruled out, since the search has missed that deep state of charge −1 in other such donors. Only the nearest neighbours are listed, so longer bonds may be left out.", "A shallow level's depth isn't the hybrid's own, since the model takes its mass and permittivity from the study in r²SCAN."], "caution": "The crystal's structure or ground state is in some doubt; see the notes after the results.", "structure": {"cell": {"a": 5.757}, "sites": [["In", "1a", 0, 0, 0], ["Ga", "3c", 0, 0.5, 0.5], ["As", "4e", 0.2596, 0.2596, 0.2596]], "relaxed_in": "r²SCAN+rVV10", "starting_structure": "an ordered model of a disordered alloy, made by putting other elements into a structure from the Materials Project or the Crystallography Open Database and relaxing it with the learned potential PET-OMat"}, "values": {"host_band_gap_eV": 1.0, "stable_charges": [1, 0], "further_charges_may_be_stable": true, "transition_levels": [{"charges": "+1/0", "above_valence_band_eV": 1.0, "below_conduction_band_eV": 0.0, "kind": "shallow donor"}]}, "ground_state": {"method": "r²SCAN+rVV10", "program": "our DFT code", "energy_above_hull_meV_per_atom": 20, "magnetic_order": "none"}, "notes_on_the_results": {"notes": ["VASP then ran HSE06 on two of the defect's structures and on the perfect cell, with the atoms held. Those are the states that were stable in r²SCAN or might become so, and the hybrid hasn't tested any other charge. The valence-band top is the perfect cell's highest level, moved by r²SCAN's step from its k-point to the true top, and the gap of 1.0 eV is HSE06's by our DFT code.", "As the Fermi level rises through the gap, the defect's charge goes from +1 to 0. (+1/0) is shallow: no deeper state of its electron was found, and a hydrogen-like model with a calculated band mass of 0.068 free-electron masses binds it by under 0.01 eV. No negative state was found to be stable in the gap.", "Counting from the valence-band top, the study from r²SCAN+rVV10's energies, in the same gap, has (+1/0) shallow, under 0.01 eV from the conduction-band bottom by a hydrogen-like model.", "At a charge of +1, it has 4 As at 2.59 Å, where In had 4 As at 2.59 Å.", "The remaining notes are on the crystal's structure and ground state.", "At its size, the gap in r²SCAN+rVV10 is typically 20 to 40% too narrow, by our tests, and can be under half the real one."]}, "run_times": {"this_property": ["Our DFT code, r²SCAN single point, 2 runs (8 atoms): 5 s (54 k-points) and 7 s (256 k-points) on 4 vCPUs (AMD EPYC).", "Our DFT code, r²SCAN single point with band energies, 3 runs (8 atoms): from 5 s (128 k-points, bands at 2 k-points) to 11 s (128 k-points, bands at 48 k-points) on 4 vCPUs (AMD EPYC), summing to 21 s.", "Our DFT code, HSE06 single point with band energies (8 atoms, 5×5×5 k-mesh, bands at 1 k-point): 36 s on 16 vCPUs (AMD EPYC).", "Our DFT code, r²SCAN DFPT Γ-point phonons, permittivity and Born charges with their ground state (8 atoms, 256 k-points, 256-point k-mesh for the density and further k-points of its own for the field's response): 33 s on 16 vCPUs (AMD EPYC).", "pydefect, finite-size charge corrections, 9 runs: 2 to 3 s each on 4 vCPUs, summing to 20 s.", "Its runs, timed or not, include those on the perfect crystal, and the semilocal search for the defect's structures."]}}